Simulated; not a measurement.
{"formula": "Ba5Bi2OS", "space_group": "P4/mmm", "property": "effective masses", "method": {"name": "r²SCAN+rVV10 without spin–orbit coupling or phonons, as the bare bands' conductivity masses, averaged over each edge's carriers at 300 K", "program": "The DFT code and BoltzTraP2 26.3.1", "known_error": "In our tests on two lead chalcogenides, of whose gaps spin–orbit coupling takes much, masses without it were about four times the measured ones or more."}, "notes": ["A carrier's mass is the harmonic mean over directions.", "The distance to the next band is the least at one k-point, among the states within 0.1 eV of the edge.", "The remaining notes are on the crystal's structure and ground state.", "The ground state's two gaps alone don't show whether spin–orbit coupling has inverted the bands.", "Without spin–orbit coupling, the gap in r²SCAN+rVV10 of a compound of Pb, Bi or Po can be far wider than the real one, as it is in PbTe and Bi₂Te₃.", "With spin–orbit coupling a gap in r²SCAN+rVV10 is usually too narrow, unless the bands are inverted, so it needn't be nearer the real one than the gap without."], "caution": "Some of these results are doubtful; see the notes after them.", "structure": {"cell": {"a": 5.168, "c": 12.419}, "sites": [["Ba", "1a", 0, 0, 0], ["Ba", "2e", 0, 0.5, 0.5], ["Ba", "2h", 0.5, 0.5, 0.2436], ["Bi", "2g", 0, 0, 0.2889], ["O", "1d", 0.5, 0.5, 0.5], ["S", "1c", 0.5, 0.5, 0]], "relaxed_in": "r²SCAN+rVV10", "starting_structure": "a calculated one from the Alexandria database"}, "values": {"electron_mass_mₑ": 0.29, "electron_masses_by_direction_mₑ": {"in the ab plane": 0.22, "along c": 1.1}, "electron_density_of_states_mass_mₑ": 0.34, "effective_density_of_conduction_states_at_300_K_per_cm3": 4.9e+18, "conduction_bottom_at": "Γ", "distance_to_the_next_conduction_band_eV": 0.29, "hole_mass_mₑ": 0.31, "hole_masses_by_direction_mₑ": {"in the ab plane": 0.22, "along c": 2.5}, "hole_density_of_states_mass_mₑ": 0.73, "effective_density_of_valence_states_at_300_K_per_cm3": 1.6e+19, "valence_top_at": "Γ", "distance_to_the_next_valence_band_eV": 0.0}, "ground_state": {"method": "r²SCAN+rVV10", "program": "dft", "energy_above_hull_meV_per_atom": 73, "magnetic_order": "none"}, "notes_on_the_results": {"notes": ["Spin–orbit coupling, which is left out, takes much of HSE06's gap, so the real masses may be far from these, and even several times lighter.", "Two bands meet at the valence top, to within 5 meV.", "Spin–orbit coupling may invert these bands, which would make these masses false."]}, "run_times": {"this_property": ["r²SCAN+rVV10 single point with band energies (9 atoms, 72 k-points, bands at 30 k-points): 16 s on 4 vCPUs (AMD EPYC).", "r²SCAN+rVV10 single point with band energies, 5 runs (9 atoms, 72 k-points): from 9 s (bands at 61 k-points) to 21 s (bands at 320 k-points) on 16 vCPUs (AMD EPYC), summing to 78 s.", "BoltzTraP2, band interpolation and Boltzmann transport (9 atoms, 6 bands, 373 irreducible k-points): 12 s on 4 vCPUs (AMD EPYC).", "Together these used 23 vCPU-minutes."]}}